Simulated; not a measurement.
{"formula": "Cs3Cm(PO4)2", "space_group": "P-3m1", "property": "electric field gradients and quadrupole couplings", "method": {"name": "r²SCAN", "program": "dft", "known_error": "In our tests on 74 crystals, none a known magnet or with a U, 83 quadrupole couplings lay typically 10% from the measured ones, but small ones can be far off, and in four salts with nearly degenerate d orbitals Fe's Mössbauer splittings were mostly 1.6 to 3 times too large."}, "notes": ["The gradients are for atoms at rest. Vzz is the tensor's principal value of largest size. A coupling is the size of eQVzz/h, for the isotope's tabulated quadrupole moment Q (Stone, IAEA, INDC(NDS)-0833, 2021). A site's number counts its element's sites in the structure's order.", "Spin–orbit coupling is left out, which can move the gradients at and beside Cm. In our tests it moved some heavy elements' by next to nothing, and Bi's in Bi₂Se₃ by over half.", "The gradients are those of the magnetic state, whose order, uneven filling of the orbitals or slight distortion can give a site a gradient or an asymmetry that the structure's symmetry forbids. Where it makes a site's atoms differ, the largest is given. An NQR line leaves out the hyperfine field of that order, which would split it.", "The remaining notes are on the crystal's structure and ground state.", "Nearly all the compounds of Cm from which the hull is built are copies of like elements' compounds, so a missing competing phase is likelier than usual.", "The gap in r²SCAN is typically 20 to 30% too narrow, by our tests.", "With spin–orbit coupling a gap in r²SCAN is usually too narrow, so it needn't be nearer the real one than the gap without.", "r²SCAN can choose the wrong magnetic order, or give one to a crystal that really has none."], "caution": "The crystal's structure or ground state is in some doubt; see the notes after the results.", "structure": {"cell": {"a": 5.875, "c": 8.607}, "sites": [["Cs", "1a", 0, 0, 0], ["Cs", "2d", "1/3", "2/3", 0.2323], ["Cm", "1b", 0, 0, 0.5], ["P", "2d", "1/3", "2/3", 0.7159], ["O", "2d", "1/3", "2/3", 0.8929], ["O", "6i", 0.1896, 0.8104, 0.6546]], "relaxed_in": "r²SCAN", "starting_structure": "a guess, made by putting other elements into another crystal's structure, with its cell estimated from like compounds, by learned potentials and a fit to DFT's volumes"}, "values": {"sites": {"Cs1": {"Vzz_1e21_V_per_m2": 0.81, "asymmetry": 0.0, "isotope": "133Cs", "quadrupole_coupling_size_MHz": 0.067, "highest_NQR_line_MHz": 0.014}, "Cs2": {"Vzz_1e21_V_per_m2": 0.42, "asymmetry": 0.0, "isotope": "133Cs", "quadrupole_coupling_size_MHz": 0.035, "highest_NQR_line_MHz": 0.008}, "Cm": {"Vzz_1e21_V_per_m2": null}, "P": {"Vzz_1e21_V_per_m2": -1.97, "asymmetry": 0.0}, "O1": {"Vzz_1e21_V_per_m2": 7.45, "asymmetry": 0.0, "Vzz_axis": "along c (towards a neighbouring P)", "isotope": "17O", "quadrupole_coupling_size_MHz": 4.61, "highest_NQR_line_MHz": 1.38}, "O2": {"Vzz_1e21_V_per_m2": 8.87, "asymmetry": 0.01, "Vzz_axis": "towards a neighbouring P", "isotope": "17O", "quadrupole_coupling_size_MHz": 5.49, "highest_NQR_line_MHz": 1.65}}}, "ground_state": {"method": "r²SCAN", "program": "dft", "energy_above_hull_meV_per_atom": 0, "magnetic_order": "antiferromagnetic", "kind_of_order_is_decided_in_this_method": false}, "notes_on_the_results": {"notes": ["In 10²¹ V/m², Vzz comes out as +16.8 (asymmetry 0.00) at Cm. That isn't given as a value, since the f shell may be partly filled, and this calculation can't be relied on for which of its orbitals are filled.", "By Löwdin's projections, O1's p orbital along the axis of Vzz holds 1.55 electrons, and the two across it 1.75 each on average; O2's p orbital along the axis of Vzz holds 1.54 electrons, and the two across it 1.76 each on average. These counts move charge from anions to cations, so they compare only between sites with like neighbours, and to about 0.03 electron. In our tests such counts followed large changes of a gradient, but not always those of about 10%.", "The remaining notes are on the crystal's structure and ground state.", "The magnetic order is undecided, since the lowest states are too close to rank with confidence.", "The gap depends on the order: in r²SCAN and on the same k-points, another state, with a net moment of 7.0 μB per formula unit, has a gap that is 0.08 eV narrower."]}, "run_times": {"this_property": ["r²SCAN single point with electric field gradients (28 atoms, 144 k-points, spin-polarised): 92 s on 16 vCPUs (Intel Xeon).", "r²SCAN single point (28 atoms, 144 k-points, spin-polarised): 68 s on 16 vCPUs (AMD EPYC).", "Together these used 43 vCPU-minutes."]}}